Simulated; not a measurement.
{"formula": "Na4Sn3F10", "space_group": "C2/c", "property": "spin–orbit splittings at the band edges", "method": {"name": "r²SCAN with spin–orbit coupling", "program": "dft", "known_error": "In our tests on 11 semiconductors with no atom heavier than tellurium, r²SCAN's split-off energies were typically 5% under the measured ones (in Carrier and Wei, arXiv:cond-mat/0403409), while its gaps are usually too narrow, and its spin splittings have had only one test against measurement (Sakano et al., arXiv:1205.3005)."}, "notes": ["The bands, and so the gap, were made self-consistent with spin–orbit coupling, with no atom moved.", "The crystal has an inversion, which with time reversal keeps every level twofold, so no band's spins are split.", "Coordinates of k are in the reciprocal axes of the conventional cell.", "The remaining notes are on the crystal's structure and ground state.", "The gap of a halide in r²SCAN is typically 25 to 35% too narrow, by our tests."], "caution": "The crystal's structure or ground state is in some doubt; see the notes after the results.", "structure": {"cell": {"a": 12.001, "b": 18.049, "c": 5.403, "beta": 91.77}, "sites": [["Na", "4e", 0, 0.0471, 0.25], ["Na", "4e", 0, 0.8442, 0.25], ["Na", "8f", 0.1713, 0.2291, 0.2498], ["Sn", "4e", 0, 0.657, 0.25], ["Sn", "8f", 0.2488, 0.0809, 0.8347], ["F", "8f", 0.036, 0.2587, 0.515], ["F", "8f", 0.1045, 0.0491, 0.614], ["F", "8f", 0.122, 0.122, 0.0499], ["F", "8f", 0.1693, 0.3195, 0.9349], ["F", "8f", 0.2328, 0.1703, 0.6075]], "relaxed_in": "r²SCAN", "starting_structure": "a measured one from the Crystallography Open Database"}, "values": {"r²SCAN_gap_without_the_coupling_eV": 3.62, "r²SCAN_gap_with_the_coupling_eV": 3.61, "valence_top_at": "near k = (0.67, 0, 0)", "conduction_bottom_at": "near k = (0.54, 0, 0.44)", "valence_spin_splitting_meV": 0, "valence_spin_splitting_coefficient_α_eV_Å": 0, "conduction_spin_splitting_meV": 0, "conduction_spin_splitting_coefficient_α_eV_Å": 0}, "ground_state": {"method": "r²SCAN", "program": "dft", "energy_above_hull_meV_per_atom": 0, "magnetic_order": "none"}, "notes_on_the_results": {"notes": ["Without the coupling, neither edge is a threefold level that lies clear of the other bands, so no split-off energy is given.", "The remaining notes are on the crystal's structure and ground state.", "Its volume ends 5% smaller than in the measured structure from which it began, which is beyond the usual error."]}, "run_times": {"this_property": ["r²SCAN+SOC single point with band energies (34 atoms, 20 k-points, with a search for the band edges over many further k-points): 32 s on 16 vCPUs (AMD EPYC)."]}}